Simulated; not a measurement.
{"formula": "Fe2B", "space_group": "I4/mcm", "property": "dilute substitutional solute", "of": {"solute": "W"}, "method": {"name": "r²SCAN supercell, relaxed in a fixed cell and corrected for its strain", "program": "dft", "known_error": "In pure non-magnetic metals, plain r²SCAN missed 22 measured heats of solution by 0.13 eV on average and up to 0.5, 32 changes of volume by 0.6 Å³ and up to 3.8, with transition metals' the worst, and 18 bindings with a vacancy by 0.07 eV and up to 0.2, and all three heats at saturation were 0.3 to 0.7 eV too high; no compound was checked; no magnet was checked in this functional."}, "notes": ["Those differ slightly, which adds to the error of any difference between the runs, and can by itself fail a check.", "One atom of W took the place of one of Fe or B in a ferromagnetic supercell of 96 atoms that repeats every 10.2 Å, and the atoms were relaxed in the fixed cell. Each of two unlike sites was calculated.", "No site between the atoms was calculated. Each relaxation kept its starting symmetry, so a lower form with less would have been missed. Zero-point motion and the entropy of vibrations are left out.", "The remaining notes are on the crystal's structure and ground state.", "r²SCAN can give a metal moments that are too large, or that the real one lacks, and can choose the wrong order."], "caution": "The crystal's structure or ground state is in some doubt; see the notes after the results.", "values": {"replaces": "Fe", "heat_of_solution_from_its_element_eV": 0.77, "chemical_potential_of_the_replaced_atom_for_that_heat_from_its_element_eV": -0.19, "heat_of_solution_at_saturation_eV": 1.17, "change_of_volume_Å3_per_solute_atom": 4.8}, "structure": {"cell": {"a": 5.09, "c": 4.238}, "sites": [["Fe", "8h", 0.1675, 0.6675, 0], ["B", "4a", 0, 0, 0.25]], "relaxed_in": "r²SCAN", "starting_structure": "a measured one from the Crystallography Open Database"}, "ground_state": {"method": "r²SCAN", "program": "dft", "energy_above_hull_meV_per_atom": 0, "magnetic_order": "ferromagnetic"}, "notes_on_the_results": {"notes": ["Its heat of solution on Fe is 0.77 eV, counted from bcc W (space group Im-3m). That is for the growth of the host that favours the solute most, with a chemical potential, counted from the element at 0 K, of −0.19 eV for Fe, in equilibrium with solid Fe₃B₂ from OQMD. It would be 4.67 eV on B, in the growth that favours each. At saturation the heat on Fe is 1.17 eV, with chemical potentials, counted from the elements at 0 K, of −0.22 eV for W and 0.00 eV for Fe, in equilibrium with elemental Fe and solid W₂FeB₂ from the Materials Project. The higher that is, the less dissolves.", "Relaxing moves the nearest atoms: 4 B by 0.09 Å outwards on average; 3 Fe by 0.06 Å outwards on average. By the cell's stress and the host's bulk modulus, each atom of W would swell the crystal by 4.8 Å³, or 53% of a mean atom's volume. For the fixed cell's strain, 0.01 eV has been taken off its energy there. The W has next to no moment. It changes the crystal's net moment by −3.83 μB.", "The remaining notes are on the crystal's structure and ground state.", "Learned potentials relaxed some other structures of this formula and put them higher, and DFT didn't calculate them, so one may still be lower."]}, "run_times": {"this_property": ["Choice of a supercell: 2 s on 16 vCPUs (Intel Xeon).", "r²SCAN single point, 7 runs (spin-polarised): from 48 s (6 atoms, 3,200 k-points) to 5.9 min (96 atoms, 200 k-points) on 16 vCPUs, summing to 13 min.", "r²SCAN single point (96 atoms, 200 k-points, spin-polarised): 4.7 min on 32 vCPUs (AMD EPYC).", "r²SCAN relaxation in a fixed cell, 4 runs (96 atoms, 16 k-points, spin-polarised): from 87 s (4 steps) to 2.9 min (5 steps) on 16 vCPUs (AMD EPYC), summing to 8.6 min.", "r²SCAN single point (96 atoms, 16 k-points, spin-polarised): 4.7 min on 16 vCPUs (AMD EPYC).", "Together these used 9.6 vCPU-hours.", "Its runs, timed or not, include those on the perfect crystal, but not any shared ones behind its elements' energies and its competing phases."]}}